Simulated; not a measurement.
{"film": "amorphous Ga–Zn oxide (Ga:Zn = 1:5)", "defect": "one H in an oxygen vacancy", "method": "Plane-wave PAW DFT in VASP 6.6.1, with the potentials In_d, Ga_d_GW, Zn, O and H, at 450 eV, in a periodic amorphous cell of about 72 metal atoms, made self-consistent at the one k-point (¼, ¼, ¼). Each run begins with a rough one in PBEsol, which in a charged cell gives a BRMIX warning, as it starts from neutral atoms. Every run is a single point at a structure that r²SCAN relaxed in our DFT code, in a cell that a learned potential had quenched. A defect's structure is a minimum from a search about one site. It needn't be the lowest there, nor its charge the stable one. The cell has one defect for about 100 O, and a uniform background cancels any charge. Its O are matched to the perfect film's by the least movement, which also names any vacant site, and a distance from the defect is from the nearest of that site and its H. r²SCAN and LAK are meta-GGAs, and HSE06 is a screened hybrid. A hyperfine coupling, as ESR or ENDOR sees it, is between the cell's one unpaired electron and a nucleus, with the atoms at rest, scalar relativity and no spin–orbit coupling. It has an isotropic (Fermi contact) part and a dipolar one, and its principal values include both. The core's polarisation is included for O, and left out for the metals. The nuclear g-factors are 5.586 for ¹H, −0.758 for ¹⁷O, 1.231 for ¹¹⁵In, 1.344 for ⁶⁹Ga and 0.350 for ⁶⁷Zn, from PySCF's table. An atom's spin is that within its own sphere, so the atoms' spins add up to less than one, and H's small sphere holds only about 37% of a neutral H atom's. The spread is the share of the atoms over which the spin lies, by the participation ratio of their spins' sizes. The pattern's standard deviation is that in field of all the ESR lines together, resolved splittings included, from the couplings of all the cell's In, Ga and H, taken as those isotopes, over all directions, at a g of 2 and in a much greater field. It isn't one line's width, and where one nucleus gives most of it, ESR may see separate lines. In, Ga and Zn count as bonded to O within 2.65, 2.35 and 2.5 Å, and to H within 2.45, 2.2 and 2.25, and H to O within 1.3.", "film's_making": "The film is modelled by 7 cubic, periodic and stoichiometric cells of 150 atoms, with no surface and no hydrogen of their own. A learned potential cooled each from a melt, at 30 K/ps from 1,900 to 700 K, at no pressure. Most compositions were cooled more slowly, but those like this one then tend to crystallise. 1 more of this film's cells was dropped for beginning to crystallise. r²SCAN relaxed the cells to zero pressure, though a cube keeps a shear stress of about 1 GPa, and aged them: it put a vacancy (neutral, and +2) or a proton at each O, or a hydride beside each metal atom, relaxed, undid that and relaxed again, and kept any form that was over 0.04 eV lower with no O–O or metal–metal bond. A wider search can still find lower ones. A sputtered or ALD film isn't made so, and its structure may differ.", "known_errors": "Such a form is almost never the stable one, and many sites have none. Of about 2,100, 99% lay over the mean of the two neighbouring charges in HSE06, and a neutral H atom by 1.7 to 3.2 eV. In eight small radicals in r²SCAN, each element's largest principal values were on average within 3% of those of PySCF with all electrons. In another, whose spin lies in a p orbital of O, r²SCAN's isotropic part there was 50% too large, and HSE06's 4%. At a Zn with spin in its d shell, the core's term that is left out can exceed the isotropic coupling. In six defects' cells in r²SCAN, four k-points moved the largest isotropic coupling by at most 3%, though in three the gap closed, so a larger cell, which wasn't tried, might not hold the electron so. LAK's and HSE06's values are at r²SCAN's structure, and would differ at their own. No second code has repeated a film.", "lab_check": "Against the largest principal values at ten nuclei, of interstitial Zn in ZnSe, H in CaF₂, muonium in MgO and the radicals ZnH, GaO and InO, HSE06's median miss was 5%, with eight within 30%, which passes our bars of 15% and three quarters. r²SCAN's was 5%, and LAK's 6%. But the only Ga and In among them, in GaO and InO, were 46 and 68% too small in HSE06, 30 and 44% in r²SCAN, and 10 and 12% in LAK. We found no measured coupling of a vacancy, or in a film.", "series": "Hyperfine couplings: single H atoms in oxygen vacancies in amorphous Ga–Zn oxide (Ga:Zn = 1:5)", "cell": {"name": "cell 4, site 141", "atoms_with_no_defect": "Ga12 Zn60 O78", "side_Å": 12.46, "film's_density_g/cm³": 5.27}, "charge": "0", "hydrogen_is": "H on metal", "metals_about_the_vacant_site_in_the_perfect_film": "GaZn2", "atoms_within_4_Å_of_the_defect_or_described_below,_by_their_numbers_in_this_cell,_xyz_in_Å": "the vacant site: 0.04 0.22 0.31; H 149: 0.00 0.00 0.00; Ga 3: -1.01 1.11 -0.45; Zn 60: 1.66 -0.03 1.69; O 139: 2.18 1.40 0.37; O 122: -1.60 2.19 0.92; Zn 67: -2.23 -1.42 -0.39; O 140: -2.28 0.26 -1.58; O 90: -2.49 -0.75 1.37; O 89: -0.33 2.40 -1.71; O 146: 0.59 -1.09 2.92; Zn 68: 1.28 2.99 -0.23; O 147: 1.17 0.23 -3.07; Zn 56: -0.76 -0.09 3.75; Zn 12: -3.03 1.05 1.91; Ga 11: 0.02 1.57 -3.36; Zn 47: 0.86 -1.65 -3.27; O 145: 2.44 1.21 3.22; O 77: 3.52 -0.87 1.75; Zn 51: -2.12 -0.76 -3.27; Zn 71: -1.42 -3.81 -0.81; Zn 55: 0.44 6.08 -0.43; O 88: -2.29 -4.20 -2.60; O 86: -4.09 -1.98 -0.34", "about_this_form": ["A wider search in r²SCAN has since found a lower form at this site and charge."], "electrons": "one more than O²⁻, OH⁻, H⁻ and H₂ need", "energy_over_the_mean_of_the_two_neighbouring_charges'_forms_in_HSE06_in_dft,_which_is_positive_if_this_form_is_never_the_stable_one_eV": 0.9, "spin's_spread": {"r²SCAN": 0.052, "LAK": 0.051, "HSE06": 0.044}, "atom_with_the_most_spin_in_its_sphere": {"r²SCAN": "Zn 67", "LAK": "Zn 67", "HSE06": "Zn 67"}, "nuclei,_which_are_any_H_and_the_atoms_with_the_most_spin_or_contact_density": [{"nucleus": "¹H of atom 149", "neighbours_(and_how_many_O_each_metal_has)": "Ga at 1.57 Å (3 O); nearest O at 2.62 and 2.78 Å", "spin_in_s,_p_and_d": {"r²SCAN": "0.005 0.000 0.000", "LAK": "0.006 0.000 0.000", "HSE06": "0.004 0.000 0.000"}, "isotropic_coupling_MHz": {"r²SCAN": 21.2, "LAK": 22.1, "HSE06": 17.3}, "principal_values_MHz": {"r²SCAN": [18.7, 19.6, 25.4], "LAK": [19.6, 20.6, 26.1], "HSE06": [14.5, 15.4, 21.9]}}, {"nucleus": "⁶⁷Zn of atom 67", "neighbours": "O at 1.91, 1.95 and 2.06 Å; nearest metal Zn at 2.55 Å", "from_the_defect_Å": 2.67, "in_the_perfect_film": "O at 1.90, 1.92, 1.98 and 2.34 Å; nearest metal Ga at 2.99 Å", "moved_from_there_Å": 1.75, "spin_in_s,_p_and_d": {"r²SCAN": "0.073 0.071 0.000", "LAK": "0.079 0.076 -0.004", "HSE06": "0.081 0.074 0.001"}, "isotropic_coupling_MHz": {"r²SCAN": 331, "LAK": 344, "HSE06": 354}, "principal_values_MHz": {"r²SCAN": [318, 320, 355], "LAK": [330, 331, 369], "HSE06": [341, 342, 380]}}, {"nucleus": "⁶⁷Zn of atom 71", "neighbours": "O at 1.96, 2.03 and 2.06 Å; nearest metal Zn at 2.55 Å", "from_the_defect_Å": 4.14, "in_the_perfect_film": "O at 1.91, 1.96, 2.03 and 2.12 Å; nearest metal Zn at 2.81 Å", "moved_from_there_Å": 0.16, "spin_in_s,_p_and_d": {"r²SCAN": "0.056 0.053 0.013", "LAK": "0.058 0.055 0.011", "HSE06": "0.063 0.056 0.012"}, "isotropic_coupling_MHz": {"r²SCAN": 251, "LAK": 247, "HSE06": 273}, "principal_values_MHz": {"r²SCAN": [240, 243, 272], "LAK": [234, 237, 269], "HSE06": [261, 264, 295]}}, {"nucleus": "¹⁷O of atom 88", "neighbours_(and_how_many_O_each_metal_has)": "Zn at 1.96 Å (4 O), Zn at 1.97 Å (4 O), Zn at 2.03 Å (3 O), Zn at 2.07 Å (4 O)", "from_the_defect_Å": 5.45, "in_the_perfect_film": "Zn at 1.93 Å (4 O), Zn at 2.00 Å (4 O), Zn at 2.03 Å (4 O), Zn at 2.03 Å (4 O)", "moved_from_there_Å": 0.13, "spin_in_s,_p_and_d": {"r²SCAN": "0.006 0.045 0.000", "LAK": "0.006 0.047 0.000", "HSE06": "0.006 0.041 0.000"}, "isotropic_coupling_MHz": {"r²SCAN": -50.4, "LAK": -51.2, "HSE06": -51.4}, "principal_values_MHz": {"r²SCAN": [-41.5, -41.7, -67.8], "LAK": [-42.6, -42.7, -68.3], "HSE06": [-43.0, -43.4, -67.8]}}, {"nucleus": "¹⁷O of atom 86", "neighbours_(and_how_many_O_each_metal_has)": "Zn at 1.94 Å (4 O), Ga at 1.94 Å (5 O), Zn at 1.95 Å (3 O), Zn at 2.04 Å (5 O)", "from_the_defect_Å": 4.56, "in_the_perfect_film": "Zn at 1.91 Å (4 O), Zn at 1.98 Å (4 O), Zn at 1.98 Å (4 O), Zn at 2.04 Å (4 O)", "moved_from_there_Å": 3.24, "spin_in_s,_p_and_d": {"r²SCAN": "0.003 0.044 0.000", "LAK": "0.003 0.043 0.000", "HSE06": "0.003 0.042 0.000"}, "isotropic_coupling_MHz": {"r²SCAN": -24.7, "LAK": -26.8, "HSE06": -25.5}, "principal_values_MHz": {"r²SCAN": [-15.8, -16.0, -42.2], "LAK": [-18.7, -18.8, -43.0], "HSE06": [-16.9, -17.2, -42.6]}}, {"nucleus": "⁶⁹Ga of atom 3", "neighbours": "O at 1.84, 1.90 and 1.92 Å; H at 1.57 Å; nearest metal Zn at 2.81 Å", "from_the_defect_Å": 1.57, "in_the_perfect_film": "O at 1.81, 1.81, 1.85 and 1.94 Å; nearest metal Zn at 2.99 Å", "moved_from_there_Å": 0.27, "spin_in_s,_p_and_d": {"r²SCAN": "0.001 0.005 0.000", "LAK": "0.002 0.005 0.000", "HSE06": "0.001 0.005 0.000"}, "isotropic_coupling_MHz": {"r²SCAN": 17.0, "LAK": 26.4, "HSE06": 13.8}, "principal_values_MHz": {"r²SCAN": [13.5, 13.8, 23.8], "LAK": [22.6, 22.9, 33.8], "HSE06": [10.4, 10.7, 20.2]}}, {"nucleus": "⁶⁷Zn of atom 55", "neighbours": "O at 1.93, 1.96, 2.00 and 2.03 Å; nearest metal Zn at 2.91 Å", "from_the_defect_Å": 5.93, "in_the_perfect_film": "O at 1.93, 1.96, 1.99 and 2.00 Å; nearest metal Zn at 2.93 Å", "moved_from_there_Å": 0.13, "spin_in_s,_p_and_d": {"r²SCAN": "0.002 0.001 0.001", "LAK": "0.001 0.001 0.001", "HSE06": "0.001 0.001 0.001"}, "isotropic_coupling_MHz": {"r²SCAN": 7.1, "LAK": 6.1, "HSE06": 5.4}, "principal_values_MHz": {"r²SCAN": [6.7, 6.9, 7.6], "LAK": [5.7, 5.9, 6.7], "HSE06": [5.1, 5.3, 5.8]}}], "ESR_pattern's_standard_deviation_mT": {"whole": {"r²SCAN": 1.0, "LAK": 1.2, "HSE06": 0.8}, "without_the_nucleus_that_adds_most": {"r²SCAN": 0.7, "LAK": 0.6, "HSE06": 0.6}}, "run_times": ["r²SCAN single point with spin, and hyperfine couplings, in VASP (150 atoms): 878 s on 16 vCPUs (Intel Xeon).", "LAK single point with spin, and hyperfine couplings, in VASP (150 atoms): 1,227 s on 16 vCPUs (Intel Xeon).", "HSE06 single point with spin, and hyperfine couplings, in VASP (150 atoms): 1,660 s on 32 vCPUs (AMD EPYC)."]}